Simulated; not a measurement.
{"formula": "AgPN2", "space_group": "I-42d", "property": "band gap", "method": {"name": "HSE06, without phonons or spin–orbit coupling, but for the values that name the coupling", "program": "dft", "known_error": "In our tests on 80 compounds of Cu or Ag, HSE06 missed the measured gap by 0.35 eV on average, and was usually too narrow."}, "notes": ["HSE06's band edges were sought on its k-mesh, at points where the ground state's bands lie at or near their edges, and where its own levels pointed to a narrower gap. So a place that symmetry doesn't fix is usually taken from those bands, and is only rough.", "Coordinates of k are in the reciprocal axes of the conventional cell."], "structure": {"cell": {"a": 4.868, "c": 7.447}, "sites": [["Ag", "4a", 0, 0, 0], ["P", "4b", 0, 0, 0.5], ["N", "8d", 0.3785, 0.25, 0.125]], "relaxed_in": "r²SCAN", "starting_structure": "a calculated one from the Alexandria database"}, "values": {"band_gap_eV": 3.37, "gap_type": "indirect", "valence_top_at": "near k = (0.37, 0.37, 0)", "conduction_bottom_at": "Γ", "least_direct_gap_eV": 4.16, "least_direct_gap_at": "Γ", "band_gap_with_spin_orbit_eV": 3.3}, "ground_state": {"method": "r²SCAN", "program": "dft", "energy_above_hull_meV_per_atom": 114, "band_gap_eV": 2.36, "magnetic_order": "none"}, "notes_on_the_results": {"notes": ["The gap with spin–orbit coupling is HSE06's, less the 0.07 eV that the coupling takes from the gap in r²SCAN on this structure."]}, "run_times": {"this_property": ["HSE06 single point with band energies (8 atoms, 5×5×5 k-mesh, bands at 6 k-points): 16 s on 16 vCPUs (AMD EPYC).", "r²SCAN+SOC single point with band energies (8 atoms, 5×5×5 k-mesh, with a search for the band edges over many further k-points): 9 s on 16 vCPUs (AMD EPYC).", "Together these used 6.7 vCPU-minutes.", "Of these, the runs added for a study of the band edges with spin–orbit coupling (methods run: r²SCAN+SOC) used 2.4 vCPU-minutes.", "A calculation may also rest on runs that weren't added for it."]}}